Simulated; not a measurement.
{"formula": "LaGdH2I4", "space_group": "P-6m2", "property": "effective masses", "method": {"name": "r²SCAN+rVV10 without spin–orbit coupling or phonons, as the bare bands' conductivity masses, averaged over each edge's carriers at 300 K", "program": "The DFT code and BoltzTraP2 26.3.1"}, "notes": ["A carrier's mass is the harmonic mean over directions.", "The distance to the next band is the least at one k-point, among the states within 0.1 eV of the edge.", "The masses are averaged over magnetic domains.", "Spin–orbit coupling on its heavy atoms can change the masses markedly.", "The moments are held in their order, which a real crystal may have lost at 300 K. Another order, even of nearly the same energy, can halve or double a heavy mass.", "Values are capped at 50 mₑ. A heavier mass is only rough, and the interpolation's noise can make it far too light.", "The magnetic cell is 4 times as large as the crystal's primitive cell. That folds the bands, so the next band can be the same one, brought from another wavevector.", "The remaining notes are on the crystal's structure and ground state.", "The gap of a halide in r²SCAN+rVV10 is typically 25 to 35% too narrow, by our tests.", "With spin–orbit coupling a gap in r²SCAN+rVV10 is usually too narrow, so it needn't be nearer the real one than the gap without.", "r²SCAN+rVV10 can choose the wrong magnetic order, or give one to a crystal that really has none."], "caution": "Some of these results are doubtful; see the notes after them.", "structure": {"cell": {"a": 4.119, "c": 15.503}, "sites": [["La", "1a", 0, 0, 0], ["Gd", "1b", 0, 0, 0.5], ["H", "1c", "1/3", "2/3", 0], ["H", "1f", "2/3", "1/3", 0.5], ["I", "2h", "1/3", "2/3", 0.3652], ["I", "2i", "2/3", "1/3", 0.1431]], "relaxed_in": "r²SCAN+rVV10", "starting_structure": "a calculated one from the Open Quantum Materials Database"}, "values": {"electron_mass_mₑ": "over 50", "electron_masses_by_direction_mₑ": {"in the ab plane": "over 50", "along c": "over 50"}, "electron_density_of_states_mass_mₑ": 31, "effective_density_of_conduction_states_at_300_K_per_cm3": 4.4e+21, "distance_to_the_next_conduction_band_of_its_spin_eV": 0.0, "hole_mass_mₑ": 2.4, "hole_masses_by_direction_mₑ": {"in the ab plane": 1.6, "along c": "over 50"}, "hole_density_of_states_mass_mₑ": 5.3, "effective_density_of_valence_states_at_300_K_per_cm3": 3.1e+20, "distance_to_the_next_valence_band_of_its_spin_eV": 0.28}, "ground_state": {"method": "r²SCAN+rVV10", "program": "dft", "energy_above_hull_meV_per_atom": 9, "magnetic_order": "antiferromagnetic"}, "notes_on_the_results": {"notes": ["Electrons: 190 mₑ in the ab plane and 8500 along c, with a harmonic mean of 280. Their density-of-states mass, with all bands and valleys, is 31.2 mₑ. Two bands of one spin meet at the edge, to within 5 meV.", "Holes: 1.61 mₑ in the ab plane and 53 along c, with a harmonic mean of 2.39. Their density-of-states mass, with all bands and valleys, is 5.31 mₑ. At the edge's own wavevector, the next band of its spin lies 0.41 eV lower. Among the states within 0.1 eV of the edge, that vertical distance falls to about 0.28 eV.", "HSE06 puts a band edge in another valley, so the masses may differ from these.", "The conduction bottom is probably gadolinium's empty 4f level, as it chiefly was in 161 of the 162 similar crystals with such heavy electrons whose edges we analysed. The electrons' masses then depend strongly on where that level falls, and in one repeat a second code's was nearly three times as heavy.", "A check of the slopes at some points suggests that the interpolation makes the electrons about 10% too heavy.", "The remaining notes are on the crystal's structure and ground state.", "The ground state's band edges weren't searched for again with spin–orbit coupling, so its gap with that may be too wide."], "on_the_method": {"known_error": "We have no test on magnets or on bands as narrow as its electrons', whose masses depend strongly on the functional, and whose real carriers often hop as small polarons."}}, "run_times": {"this_property": ["r²SCAN+rVV10 single point with band energies, 8 runs (32 atoms, 144 k-points, spin-polarised): from 1.7 min (bands at 2 k-points) to 17 min (bands at 249 k-points) on 16 vCPUs (Intel Xeon), summing to 67 min.", "BoltzTraP2, band interpolation and Boltzmann transport (32 atoms, 36 bands, 344 irreducible k-points): 5 s on 4 vCPUs (Intel Xeon).", "Together these used 18 vCPU-hours."]}}